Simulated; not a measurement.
{"formula": "Sr3NiIrO6", "space_group": "R-3c", "property": "effective masses", "method": {"name": "r²SCAN+U without spin–orbit coupling or phonons, as the bare bands' conductivity masses, averaged over each edge's carriers at 300 K", "program": "The DFT code and BoltzTraP2 26.3.1", "known_error": "Our tests don't cover masses that fail their checks, or that are from a gap under 0.1 eV."}, "notes": ["These masses can depend strongly on the U, and with the same U two codes differed by a quarter in one of our tests. Real carriers in such a crystal may hop as small polarons, which are left out.", "The remaining notes are on the crystal's structure and ground state.", "The ground state's two gaps alone don't show whether spin–orbit coupling has inverted the bands.", "The magnetic orders were compared without spin–orbit coupling, which is strong on Ir, and can change which is lowest.", "r²SCAN+U can choose the wrong magnetic order, or give one to a crystal that really has none."], "caution": "Some of these results are doubtful; see the notes after them.", "values": {"electron_mass_mₑ": null, "hole_mass_mₑ": null}, "structure": {"cell": {"a": 9.587, "c": 11.201}, "sites": [["Sr", "18e", 0.3641, 0, 0.25], ["Ni", "6a", 0, 0, 0.25], ["Ir", "6b", 0, 0, 0], ["O", "36f", 0.0247, 0.1734, 0.3856]], "relaxed_in": "r²SCAN+U (U = 2.4 eV on Ni)", "starting_structure": "a calculated one from the Materials Project"}, "ground_state": {"method": "r²SCAN+U", "program": "dft", "energy_above_hull_meV_per_atom": 10, "magnetic_order": "ferrimagnetic"}, "notes_on_the_results": {"notes": ["Carrier masses, by BoltzTraP2 on the DFT code's bands in r²SCAN+U without spin–orbit coupling, whose gap is 0.10 eV. They are averaged over the carriers in all of a band edge's valleys at 300 K, with one relaxation time, and over magnetic domains. Below, k is in the reciprocal axes of the conventional cell. The figures in these notes are only a guide, and aren't given as values.", "Electrons, whose edge lies at a point near k = (0.16, 0, 0.54): 9.92 mₑ in the ab plane and 2.69 along c, with a harmonic mean of 5.23. Their density-of-states mass, that of one band with both spins which would hold as many carriers as all their valleys do, is 4.62 mₑ. At the edge's own wavevector, the next band of its spin lies 0.09 eV higher. Among the states within 0.1 eV of the edge, that vertical distance falls to zero. The other spin's edge lies about 1.75 eV higher.", "Holes, whose edge lies at the zone-boundary point k = (0.5, 0.5, 0): 4.38 mₑ in the ab plane and 1.33 along c, with a harmonic mean of 2.48. Their density-of-states mass, that of one band with both spins which would hold as many carriers as all their valleys do, is 1.83 mₑ. At the edge's own wavevector, the next band of its spin lies 0.24 eV lower. Among the states within 0.1 eV of the edge, that vertical distance falls to about 0.17 eV. The other spin's edge lies about 0.29 eV lower.", "With a gap under 0.1 eV the masses are unsure, since a slight error in the levels could close it, or change a light mass greatly.", "The remaining notes are on the crystal's structure and ground state.", "A distortion to a lower symmetry strains the crystal by up to 1.0% and shifts atoms by up to 0.06 Å, which is averaged out in the structure that is given.", "The crystal has moments on Ir, which has no U, and in our tests on such compounds so narrow a gap in r²SCAN+U was typically a seventh of HSE06's."]}, "run_times": {"this_property": ["r²SCAN+U single point with band energies, 6 runs (22 atoms, 128 k-points, spin-polarised): from 18 s (bands at 1 k-point) to 66 s (bands at 320 k-points) on 16 vCPUs (AMD EPYC), summing to 4.0 min.", "BoltzTraP2, band interpolation and Boltzmann transport (22 atoms, 8 bands, 579 irreducible k-points): 7 s on 4 vCPUs (AMD EPYC).", "Together these used 65 vCPU-minutes."]}}